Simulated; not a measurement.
{"material": "Ag(111) on MoN-ended MoN(11−20) (δ-MoN structure)", "family": "metal films on conducting carbides and nitrides", "design": {"metal": "Ag(111)", "substrate": "MoN(11-20):MoN"}, "interface": "Ag(111) on MoN-ended MoN(11−20) (δ-MoN structure)", "metal_structure": "fcc", "model": "A clean film on a clean face, at 0 K. It is strained to a common cell with at least six of its atoms to a layer, and never to a smaller one or a multiple of that, even where the two lattices match, so it usually meets the face at many different sites. The work of adhesion is the work to part them, or twice the metal's surface energy if that is less. The contact angle follows from it by the Young–Dupré equation.", "method": "r²SCAN+rVV10 with PAW at 450 eV, in the DFT code. The learned potential PET-MAD searched for the face's reconstruction and the film's placing, and DFT relaxed the lowest that it found, with the ceramic's lower half held and the film's outer layers rigid. There is no dipole correction. Each material's crystal and surface energy, and an insulator's band edges, were calculated once beforehand, and aren't among this design's timed runs.", "check_against_measurements": {"summary": "The work of adhesion was compared with published wetting, mostly read at second hand (Samsonov 1980, Xiao 1996, Nicholas 1998, Frage 2002, and others). Nearly all is of liquid drops, whose works were divided by 0.78, the median ratio of the liquids' measured tensions to the calculated surface energies. Only six pairs on these crystals were scored, too few for a verdict. Changes between Ag, Cu, Co and Ni on TiN were 0.89 J/m² off, against 1.68 for predicting none. The one change of substrate was 2.7 J/m² off, against a single doubtful angle for Co on ZrN, so the least change is supported only for a change of metal. On TiN and TiC, Ag, Cu, Co and Sn came out 0.5 to 1.2 J/m² too high. Pairs that reacted in the laboratory or were disputed were left out, though some are allowed here, such as Co on TiC. The angle was not scored, and the height is unchecked. Those six are all on the rock salt structure. Two that were found later, Cu on Mo₂C and Ag on Ti₂SnC, were missed by 0.1 and 0.2 J/m². The second was calculated to wet fully, so its value is just twice silver's surface energy. The other structures are unchecked, as are films of Sb, Bi and compounds.", "properties": {"work of adhesion": {"bar": "missed, with an error in a change of 1.30 J/m² where at most 0.45 was allowed, on 4 independent changes where 8 were needed", "least_change_taken_as_resolved": "1.5 J/m²"}}}, "warnings": ["This face's ending names its highest atoms, or an ionic crystal's highest cation, which needn't make up its whole outer plane."], "work_of_adhesion_J_per_m2": 2.12, "work_to_part_J_per_m2": 2.12, "work_to_part_before_sides_relax_J_per_m2": 2.26, "work_to_part_by_PET_MAD_J_per_m2": 1.53, "given_back_as_sides_relax_J_per_m2": {"film": 0.05, "ceramic": 0.09}, "contact_angle_degrees": 45, "metal_surface_energy_J_per_m2": 1.24, "ceramic_surface_energy_mean_of_both_faces_J_per_m2": 2.89, "first_layer_above_highest_ceramic_atom_angstrom": 2.39, "first_layer_to_nearest_ceramic_atom": {"Ag–Mo": {"least_angstrom": 2.88, "mean_angstrom": 3.08, "film_atoms": 8, "film_atoms_near_the_least": 6, "near_means_within_angstrom": 0.35}, "Ag–N": {"least_angstrom": 2.79, "mean_angstrom": 2.9, "film_atoms": 8, "film_atoms_near_the_least": 8, "near_means_within_angstrom": 0.35}}, "in_the_top_angstrom_of_a_cell_of_the_bare_face": "4 N and 4 Mo", "area_angstrom2": 55.8, "film_principal_strains": [-0.007, -0.0232], "angle_as_laid_between_film_shortest_in_plane_bond_and_face_shortest_repeat_degrees": 0.0, "k_mesh": [5, 3, 1], "crystals": ["MoN is indexed in P63mc, with a = 5.723 Å, c = 5.630 Å, as DFT relaxed it. It started from the Crystallography Open Database's entry 1532798, which PET-MAD relaxed first."], "structure_relaxed_by_PET_MAD": {"cell_angstrom": [[0.0, 5.63, 0.0], [-9.913, 0.0, 0.0], [0.0, 0.0, 28.781]], "elements": ["Mo", "Mo", "N", "N", "N", "N", "Mo", "Mo", "Mo", "N", "N", "N", "Mo", "Mo", "N", "Mo", "Mo", "Mo", "N", "N", "N", "N", "Mo", "Mo", "N", "N", "N", "Mo", "Mo", "Mo", "Mo", "N", "Mo", "Mo", "N", "N", "N", "N", "Mo", "Mo", "N", "N", "Mo", "N", "Mo", "Mo", "Mo", "N", "Ag", "Ag", "Ag", "Ag", "Ag", "Ag", "Ag", "Ag", "Ag", "Ag", "Ag", "Ag", "Ag", "Ag", "Ag", "Ag", "Ag", "Ag", "Ag", "Ag", "Ag", "Ag", "Ag", "Ag", "Ag", "Ag", "Ag", "Ag", "Ag", "Ag", "Ag", "Ag"], "positions_angstrom": [[-7.475, 2.851, 6.731], [-2.439, 0.038, 6.731], [-3.948, 1.352, 6.703], [-5.965, 4.166, 6.704], [-2.324, 4.293, 5.5], [-7.59, 1.477, 5.5], [-7.416, 0.028, 6.699], [-2.496, 2.845, 6.699], [-4.79, 2.734, 7.994], [-6.64, 1.51, 8.051], [-3.273, 4.325, 8.051], [-8.922, 4.244, 6.776], [-9.874, 0.001, 8.04], [-0.04, 2.817, 8.04], [-0.991, 1.43, 6.777], [-5.124, 5.549, 7.994], [-2.546, 2.806, 9.38], [-7.367, 5.621, 9.38], [-9.088, 1.361, 9.497], [-0.826, 4.176, 9.497], [-5.782, 4.176, 9.498], [-4.131, 1.361, 9.498], [-2.41, 5.621, 9.615], [-7.503, 2.806, 9.615], [-1.656, 1.53, 10.891], [-8.251, 4.344, 10.893], [-3.291, 4.205, 10.896], [-9.79, 2.824, 10.875], [-5.019, -0.024, 10.88], [-4.893, 2.793, 10.88], [-0.119, 5.637, 10.873], [-6.618, 1.39, 10.895], [-7.532, 2.85, 12.355], [-2.378, 0.035, 12.351], [-4.1, 1.334, 12.344], [-5.809, 4.147, 12.347], [-0.851, 4.148, 12.35], [-9.058, 1.332, 12.349], [-7.316, 5.658, 12.472], [-2.59, 2.842, 12.477], [-6.537, 1.532, 13.67], [-8.329, 4.308, 13.665], [-4.814, 2.872, 13.66], [-3.367, 4.343, 13.669], [-0.142, 0.075, 13.653], [-9.768, 2.887, 13.654], [-5.092, 0.059, 13.657], [-1.579, 1.495, 13.666], [-4.997, 4.052, 16.23], [-12.343, 2.527, 15.909], [-9.957, 4.053, 16.225], [-7.383, 2.525, 15.905], [-4.876, 6.864, 16.228], [-12.385, 5.343, 15.867], [-9.83, 6.865, 16.224], [-7.424, 5.344, 15.866], [-5.724, 5.438, 18.554], [-13.128, 4.014, 18.445], [-10.68, 5.438, 18.552], [-8.172, 4.014, 18.44], [-5.72, 2.617, 18.562], [-13.119, 6.828, 18.477], [-10.677, 2.618, 18.558], [-8.163, 6.828, 18.475], [-6.553, 6.835, 20.928], [-4.075, 5.427, 20.928], [-11.51, 6.835, 20.928], [-9.032, 5.427, 20.928], [-6.553, 4.02, 20.928], [-4.075, 2.612, 20.928], [-11.51, 4.02, 20.928], [-9.032, 2.612, 20.928], [-4.901, 4.02, 23.281], [-12.336, 2.612, 23.281], [-9.858, 4.02, 23.281], [-7.38, 2.612, 23.281], [-4.901, 6.835, 23.281], [-12.336, 5.427, 23.281], [-9.858, 6.835, 23.281], [-7.38, 5.427, 23.281]]}, "structure_relaxed_by_DFT": {"cell_angstrom": [[0.0, 5.63, 0.0], [-9.913, 0.0, 0.0], [0.0, 0.0, 28.781]], "elements": ["Mo", "Mo", "N", "N", "N", "N", "Mo", "Mo", "Mo", "N", "N", "N", "Mo", "Mo", "N", "Mo", "Mo", "Mo", "N", "N", "N", "N", "Mo", "Mo", "N", "N", "N", "Mo", "Mo", "Mo", "Mo", "N", "Mo", "Mo", "N", "N", "N", "N", "Mo", "Mo", "N", "N", "Mo", "N", "Mo", "Mo", "Mo", "N", "Ag", "Ag", "Ag", "Ag", "Ag", "Ag", "Ag", "Ag", "Ag", "Ag", "Ag", "Ag", "Ag", "Ag", "Ag", "Ag", "Ag", "Ag", "Ag", "Ag", "Ag", "Ag", "Ag", "Ag", "Ag", "Ag", "Ag", "Ag", "Ag", "Ag", "Ag", "Ag"], "positions_angstrom": [[-7.475, 2.851, 6.731], [-2.439, 0.038, 6.731], [-3.948, 1.352, 6.703], [-5.965, 4.166, 6.704], [-2.324, 4.293, 5.5], [-7.59, 1.477, 5.5], [-7.416, 0.028, 6.699], [-2.496, 2.845, 6.699], [-4.79, 2.734, 7.994], [-6.64, 1.51, 8.051], [-3.273, 4.325, 8.051], [-8.922, 4.244, 6.776], [-9.874, 0.001, 8.04], [-0.04, 2.817, 8.04], [-0.991, 1.43, 6.777], [-5.124, 5.549, 7.994], [-2.546, 2.806, 9.38], [-7.367, 5.621, 9.38], [-9.088, 1.361, 9.497], [-0.826, 4.176, 9.497], [-5.782, 4.176, 9.498], [-4.131, 1.361, 9.498], [-2.41, 5.621, 9.615], [-7.503, 2.806, 9.615], [-1.659, 1.532, 10.892], [-8.256, 4.348, 10.891], [-3.304, 4.184, 10.889], [-9.824, 2.846, 10.873], [-4.996, 0.034, 10.918], [-4.92, 2.85, 10.917], [-0.091, 5.661, 10.872], [-6.611, 1.368, 10.891], [-7.495, 2.83, 12.311], [-2.422, 0.015, 12.311], [-4.098, 1.362, 12.34], [-5.819, 4.176, 12.341], [-0.834, 4.156, 12.337], [-9.082, 1.339, 12.339], [-7.388, 5.633, 12.476], [-2.526, 2.818, 12.475], [-6.523, 1.522, 13.618], [-8.346, 4.295, 13.644], [-4.794, 2.888, 13.621], [-3.398, 4.335, 13.612], [-0.167, 0.091, 13.616], [-9.751, 2.904, 13.613], [-5.121, 0.075, 13.623], [-1.576, 1.478, 13.649], [-4.942, 4.299, 16.138], [-12.306, 2.884, 15.921], [-9.899, 4.297, 16.135], [-7.347, 2.879, 15.913], [-4.814, 7.112, 16.136], [-12.306, 5.698, 15.949], [-9.768, 7.11, 16.132], [-7.347, 5.694, 15.95], [-5.722, 5.665, 18.464], [-13.144, 4.244, 18.4], [-10.68, 5.664, 18.461], [-8.187, 4.244, 18.397], [-5.728, 2.841, 18.458], [-13.131, 7.061, 18.427], [-10.685, 2.839, 18.458], [-8.176, 7.062, 18.429], [-6.581, 7.034, 20.817], [-4.103, 5.626, 20.817], [-11.538, 7.034, 20.817], [-9.06, 5.626, 20.817], [-6.581, 4.218, 20.817], [-4.103, 2.811, 20.817], [-11.538, 4.218, 20.817], [-9.06, 2.811, 20.817], [-4.929, 4.219, 23.17], [-12.364, 2.811, 23.17], [-9.886, 4.219, 23.17], [-7.407, 2.811, 23.17], [-4.929, 7.034, 23.17], [-12.364, 5.626, 23.17], [-9.886, 7.034, 23.17], [-7.407, 5.626, 23.17]]}, "run_times": ["search of a film's placings with PET-MAD (80 atoms): 37 s on 16 vCPUs (Intel Xeon).", "r²SCAN+rVV10 relaxation of a slab, 5 runs (32 to 80 atoms): 62 to 529 s each on 16 vCPUs (AMD EPYC, Intel Xeon)."]}